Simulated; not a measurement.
{"formula": "C18H24Br4I2S8", "space_group": "C2/m", "property": "electric field gradients and quadrupole couplings", "method": {"name": "r²SCAN+rVV10", "program": "dft", "known_error": "In our tests on 74 crystals, 83 quadrupole couplings of various elements lay typically 10% from the measured ones, and within 25% four times in five, though small ones can be far off."}, "notes": ["The gradients are for atoms at rest. Vzz is the tensor's principal value of largest size. A coupling is the size of eQVzz/h, for the isotope's tabulated quadrupole moment Q (Stone, IAEA, INDC(NDS)-0833, 2021). A site's number counts its element's sites in the structure's order.", "Spin–orbit coupling is left out, which can move the gradients at and beside I. In our tests it moved some heavy elements' by next to nothing, and Bi's in Bi₂Se₃ by over half.", "Our tests had no ²H. Where water or a CH₃, NH₃ or NH₄ group turns, a measured coupling is an average, and can be far smaller."], "caution": "Some of these results are doubtful; see the notes after them.", "structure": {"cell": {"a": 13.326, "b": 18.848, "c": 6.181, "beta": 98.16}, "sites": [["C", "4g", 0, 0.0373, 0], ["C", "8j", 0.0417, 0.1686, 0.0811], ["C", "8j", 0.0577, 0.3139, 0.0244], ["C", "8j", 0.112, 0.3226, 0.8245], ["C", "8j", 0.1056, 0.3992, 0.7437], ["H", "8j", 0.0275, 0.4176, 0.7017], ["H", "8j", 0.0799, 0.3582, 0.136], ["H", "8j", 0.0798, 0.2859, 0.6958], ["H", "8j", 0.144, 0.4347, 0.8691], ["H", "8j", 0.1429, 0.4046, 0.5984], ["H", "8j", 0.1915, 0.3078, 0.8686], ["S", "8j", 0.0863, 0.0861, 0.1683], ["S", "8j", 0.1066, 0.2403, 0.2032], ["I", "4i", 0.2103, 0, 0.6771], ["Br", "8j", 0.2011, 0.1434, 0.6662]], "relaxed_in": "r²SCAN+rVV10", "starting_structure": "a measured one from the Crystallography Open Database"}, "values": {"sites": {"C1": {"Vzz_1e21_V_per_m2": 1.11, "asymmetry": 0.55}, "C2": {"Vzz_1e21_V_per_m2": -1.14, "asymmetry": 0.79}, "C3": {"Vzz_1e21_V_per_m2": 2.94, "asymmetry": 0.3}, "C4": {"Vzz_1e21_V_per_m2": 1.27, "asymmetry": 0.65}, "C5": {"Vzz_1e21_V_per_m2": 0.72, "asymmetry": 0.37}, "H1": {"Vzz_1e21_V_per_m2": 2.81, "asymmetry": 0.03, "isotope": "2H", "quadrupole_coupling_size_MHz": 0.194, "highest_NQR_line_MHz": 0.147}, "H2": {"Vzz_1e21_V_per_m2": 2.62, "asymmetry": 0.04, "isotope": "2H", "quadrupole_coupling_size_MHz": 0.181, "highest_NQR_line_MHz": 0.137}, "H3": {"Vzz_1e21_V_per_m2": 2.69, "asymmetry": 0.04, "isotope": "2H", "quadrupole_coupling_size_MHz": 0.186, "highest_NQR_line_MHz": 0.141}, "H4": {"Vzz_1e21_V_per_m2": 2.77, "asymmetry": 0.03, "isotope": "2H", "quadrupole_coupling_size_MHz": 0.191, "highest_NQR_line_MHz": 0.145}, "H5": {"Vzz_1e21_V_per_m2": 2.79, "asymmetry": 0.01, "isotope": "2H", "quadrupole_coupling_size_MHz": 0.193, "highest_NQR_line_MHz": 0.145}, "H6": {"Vzz_1e21_V_per_m2": 2.71, "asymmetry": 0.04, "isotope": "2H", "quadrupole_coupling_size_MHz": 0.188, "highest_NQR_line_MHz": 0.143}, "S1": {"Vzz_1e21_V_per_m2": 17.3, "asymmetry": 0.51, "isotope": "33S", "quadrupole_coupling_size_MHz": 29.0, "highest_NQR_line_MHz": 15.1}, "S2": {"Vzz_1e21_V_per_m2": -21.4, "asymmetry": 0.92, "isotope": "33S", "quadrupole_coupling_size_MHz": 36.0, "highest_NQR_line_MHz": 20.4}, "I": {"Vzz_1e21_V_per_m2": 156, "asymmetry": 0.03, "isotope": "127I", "quadrupole_coupling_size_MHz": 2592, "highest_NQR_line_MHz": 777}, "Br": {"Vzz_1e21_V_per_m2": 45.0, "asymmetry": 0.09, "Vzz_axis": "towards a neighbouring I", "isotope": "79Br", "quadrupole_coupling_size_MHz": 336, "highest_NQR_line_MHz": 168}}}, "ground_state": {"method": "r²SCAN+rVV10", "program": "dft", "energy_above_hull_meV_per_atom": 103, "magnetic_order": "none"}, "notes_on_the_results": {"notes": ["Among the atoms of Br, Vzz lies along 2 different directions.", "By Löwdin's projections, Br's p orbital along the axis of Vzz holds 1.51 electrons, and the two across it 1.95 each on average. These counts move charge from anions to cations, so they compare only between sites with like neighbours, and to about 0.03 electron. In our tests such counts followed large changes of a gradient, but not always those of about 10%.", "Where the asymmetry is near 1, Vzz's sign and axis say little.", "The remaining notes are on the crystal's structure and ground state.", "In our tests on crystals of molecules, so narrow a gap in r²SCAN+rVV10 was typically 25 to 40% narrower than HSE06's, which may itself be too narrow."]}, "run_times": {"this_property": ["r²SCAN+rVV10 single point with electric field gradients (56 atoms, 54 k-points): 17 s on 16 vCPUs (AMD EPYC).", "r²SCAN+rVV10 single point (56 atoms, 54 k-points): 26 s on 16 vCPUs (AMD EPYC).", "Together these used 11 vCPU-minutes."]}}